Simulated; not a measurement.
{"formula": "Ba2Cu2As3", "space_group": "Cmcm", "property": "optical response and colour of a metal", "method": {"name": "r²SCAN+rVV10", "program": "dft", "known_error": "In our tests on 21 metals, its reflectance near 633 nm missed the measured one by 4 percentage points in the median, but by 19 to 28 in copper, TiN and AuAl₂, and in an earlier test by 38 in VN."}, "notes": ["The spectrum is that of independent particles, without local fields or spin–orbit coupling. The free electrons' damping isn't calculated, but taken as 0.1 eV. The transitions between bands are smeared by 0.1 eV, and their lifetimes, which would smooth peaks and dips, are left out.", "A reflectance is a flat surface's at normal incidence, and the colour is that of its mirror reflection in daylight. They and ε are means over polarisations. The film is free-standing and has that mean ε, and the sunlight is AM1.5G. The sphere is far smaller than the wavelength, and a value for a range is a mean over photon energy.", "r²SCAN+rVV10 puts the filled d bands of Cu too high, so any transitions from them begin too low, in a true metal by some tenths of an eV.", "The lowest plasmon is taken as the first energy at which ε₁ rises through zero with an ε₂ under 2, or under 5 if that zero is sharp. The strongest peak of energy loss can lie far higher. Over 8 eV ε₁ often grazes zero, so the plasmon can be many eV wide, and another zero could have counted. Its energy hasn't been tested against measurement."], "structure": {"cell": {"a": 4.159, "b": 22.147, "c": 7.532}, "sites": [["Ba", "4c", 0, 0.0356, 0.25], ["Ba", "4c", 0, 0.8135, 0.25], ["Cu", "8f", 0, 0.3392, 0.5947], ["As", "4c", 0, 0.1938, 0.25], ["As", "8f", 0, 0.4223, 0.0922]], "relaxed_in": "r²SCAN+rVV10", "starting_structure": "a calculated one from the Alexandria database"}, "values": {"unscreened_plasma_energy_of_free_electrons_eV": 2.24, "least_unscreened_plasma_energy_over_polarisations_eV": 0.95, "polarisation_of_plasmon_and_onset": "along a", "lowest_plasmon_eV": 11.89, "interband_onset_eV": null, "reflectance_percent": {"450 nm": 39, "550 nm": 35, "633 nm": 35, "650 nm": 34}, "permittivity_at_633_nm": {"ε1": 9.1, "ε2": 9.0}, "interband_ε2": {"0.5 eV": 23, "0.75 eV": 12, "1 eV": 9.5, "1.25 eV": 6.7, "1.5 eV": 6.7, "2 eV": 9.2, "3 eV": 11, "5 eV": 7.1}, "colour_CIELAB": {"L*": 67, "a*": -1, "b*": -3, "C*": 3}, "sunlight_absorbed_by_an_opaque_piece_percent": 63, "daylight_through_a_10_nm_film_percent": 40, "width_of_hyperbolic_range_eV": 0.0, "absorption_of_a_small_sphere_in_water_um2_per_um3": {"400 to 700 nm": 13, "700 to 1350 nm": 7.2}, "mean_interband_ε2_from_800_to_2500_nm": 11}, "ground_state": {"method": "r²SCAN+rVV10", "program": "dft", "energy_above_hull_meV_per_atom": 84, "magnetic_order": "none"}, "notes_on_the_results": {"notes": ["The free electrons' plasma energy is 2.24 eV (3.2 along a, 1.0 along b and 2.0 along c). The plasmon is given for light polarised along a, where the crystal conducts best. That polarisation's ε₁ first rises through zero at 1.03 eV, but with an ε₂ of 6.2 that is too damped to count as a plasmon. The lowest zero that is sharp, or has little loss, is the plasmon at 11.89 eV.", "Up to 8 eV, the mean ε₂ of the transitions between bands has local peaks of 22 at 0.5 eV and 12 at 2.7 eV. For light polarised along a, the ε₂ of the transitions between bands is already over 1 at 0.3 eV, the lowest energy that is looked at, so no onset is given. A clear window, in which it stays under 1 just above the plasmon, is looked for only where the plasmon lies under 5 eV.", "At 633 nm, depending on the polarisation, it reflects 36% along a, 31% along b and 38% along c, a contrast of 7 points.", "Between 0.5 and 5 eV, a small sphere of it in water absorbs with its most prominent peak at 1.00 eV, where its cross-section for each volume is 9.0 μm² per μm³ and ε is −0.77 + 6.3i for the polarisation that absorbs most. By 5 eV that cross-section has risen further, to 44. The sphere's plasmon needs ε₁ near −3.5 and a small ε₂.", "From 5.36 eV to 6.55 eV, ε₁ is negative for one polarisation and positive for another, and that is the widest of several such stretches. But to count as hyperbolic it has to be larger in size than ε₂ in both, and no such range is 0.05 eV wide. Within that stretch it comes nearest at 5.49 eV, where ε is 0.49 + 6.4i along a, 1.1 + 8.6i along b and −1.2 + 8.8i along c."]}, "run_times": {"this_property": ["r²SCAN+rVV10 single point with independent-particle optics (14 atoms, 240 k-points, 120-point k-mesh for the optics, 220 bands, k·p interpolation between the k-points): 1.9 min on 16 vCPUs (Intel Xeon)."]}}